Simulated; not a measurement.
{"material": "amorphous SiO₂/largely crystalline HfO₂ with an oxide layer of 75% W and 25% Nb", "family": "dipole layers between amorphous silica and largely crystalline hafnia", "design": {"dopant": "W", "codopant": "Nb", "share": 25}, "added_cations_1e14_per_cm2": {"Nb": 1.81, "W": 5.44}, "method": "Learned potentials made this structure. NEP89 quenched the two films, and PET-MAD relaxed them, and then, with every mass set to 25 u, melted the middle of the stack at 5000 K, held it at 3200 K for 4.5 ps, cooled it to 1400 K in 9 ps and then to 100 K, and relaxed it. r²SCAN at 500 eV (PAW, Γ point, dipole correction) then relaxed it for up to 12 steps, towards 0.12 eV/Å. Atoms tagged 0 stayed where the potentials put them, and those tagged 2 moved as one body. The undoped stacks' and crystalline oxides' values were calculated beforehand in the DFT code, with the same PAW files. A threshold shift is the vacuum step of a blank, which is the same stack with a layer of HfO₂, less this stack's.", "check_against_measurements": "This method missed its check: for six elements, differences between mean shifts were 0.32 V off, where 0.25 was allowed and predicting no change gives 0.44. That supports a large change's direction, and not its size. The other quantities are unchecked. No measured shift was compared for Nb. No measured shift was compared for W.", "limits": "There is no silicon channel, gate metal or fixed charge, and the layer was put at the interface by hand. The potentials have no explicit long-range electrostatics. PET-MAD's energies favour large dipoles more than r²SCAN's do, so it probably exaggerates differences between layers. The slab's free faces can set its gap. The melt's height is fixed by an assumed volume for each oxide, which the added thickness mostly repeats.", "note": "This is one small glass. Its step scatters from glass to glass by 0.6 to 1.2 V, depending on the layer, so only the mean of many is a prediction. A state's shares are as the DFT code divides it among the atoms, and another division would give other shares.", "zero_of_the_shifts": "The blank only adds HfO₂ to HfO₂, which should shift nothing, yet its vacuum step lies 0.26 ± 0.05 V from that of the stack with no layer, for an unknown cause. So the zero of these shifts is unsure by about that much, and those from the blank were mostly more negative than the measured ones. This layer's mean shift is negative from the blank and positive from the stack with no layer, so the calculation doesn't show which way it moves a threshold.", "threshold_shift_of_all_cells_V": {"mean": -0.154, "standard_error": 0.077, "cells": 127, "mean_from_the_stack_with_no_layer": 0.11}, "r2SCAN": {"vacuum_step_hafnia_less_silica_eV": -0.95, "slab_gap_eV": 2.493, "highest_filled_state_shares": {"O": 0.95, "Si": 0.0, "Hf": 0.05, "W": 0.0, "Nb": 0.0}, "lowest_empty_state_shares": {"O": 0.37, "Si": 0.02, "Hf": 0.01, "W": 0.61, "Nb": 0.0}, "threshold_shift_V": -0.994, "largest_force_left_eV_per_angstrom": 0.083, "dopants": {"Nb": {"effective_coordination_number": 4.59, "oxygen_bond_angstrom": 1.927, "share_of_its_oxygens_on_Si": 0.0, "share_of_its_oxygens_on_Hf": 0.83}, "W": {"effective_coordination_number": 4.39, "oxygen_bond_angstrom": 1.821, "share_of_its_oxygens_on_Si": 0.2, "share_of_its_oxygens_on_Hf": 0.48}}, "Si_O_Si_bridges": 45, "oxygens_on_one_Si": 6, "O_O_bonds": 0}, "structure_from_the_learned_potentials": {"cell_angstrom": [10.5, 10.5, 31.0], "elements": "O O O O O Si Si O Si Si Si Si O O O O O O Si O O O Si O Si Si O Si Si O O O O O O Si O O O O Si O O O O Si Si Si O O O Si Si Si O O O O O O O Si O O O Si O O Si Si O O Hf Hf O Hf Hf O Hf O O O O O Hf O O O O Hf O O Hf Hf Hf Hf Hf O Hf O O Hf Hf O O O O O O O O Hf O O Hf O Hf O O O O O Hf O O Hf O O O O O Hf O O O O Hf O Hf O O O Hf O O O O W O W W W O O W O O O O O O O O O Nb O W O O O O O Nb O O", "tags": "1110001010101101001111000100110001011100111010110101001111011100011100002121211222111211111221211111222121112222222222212111111221222111211212221111111111111111111111111111111", "positions_angstrom": [[7.667, 0.841, 10.106], [1.167, 7.982, 9.774], [10.183, 9.104, 12.89], [3.056, 2.138, 5.56], [9.836, 2.84, 7.853], [6.588, 8.017, 8.81], [9.311, 8.374, 11.709], [6.633, 6.939, 7.605], [2.744, 8.231, 9.573], [5.746, 5.693, 7.117], [7.398, 4.073, 12.976], [9.728, 3.36, 6.298], [9.421, 9.55, 10.613], [4.314, 2.724, 12.822], [7.892, 8.933, 8.655], [3.168, 1.166, 11.083], [4.562, 0.267, 6.727], [6.863, 2.815, 7.793], [6.732, 6.995, 11.83], [1.898, 3.306, 11.445], [7.611, 2.929, 11.852], [6.495, 7.26, 10.239], [1.737, 2.535, 6.394], [1.404, 1.349, 7.47], [3.181, 6.99, 6.973], [0.483, 6.554, 10.122], [0.522, 5.616, 8.802], [4.098, 9.515, 7.594], [10.005, 0.21, 13.132], [6.12, 7.299, 17.668], [2.936, 9.624, 8.746], [5.341, 8.984, 8.483], [10.031, 4.957, 6.424], [0.747, 1.05, 12.467], [1.696, 6.51, 6.572], [1.624, 1.728, 11.243], [3.461, 8.121, 11.015], [2.882, 7.288, 13.504], [3.284, 7.019, 8.608], [5.412, 4.876, 8.479], [4.603, 1.915, 11.429], [0.673, 1.583, 9.939], [7.143, 5.464, 12.19], [1.871, 3.975, 7.162], [6.32, 3.639, 14.089], [6.883, 3.196, 6.198], [2.252, 4.764, 11.987], [5.013, 2.649, 14.331], [3.531, 8.483, 6.471], [3.69, 5.503, 11.702], [0.426, 2.668, 5.438], [3.837, 7.066, 12.187], [5.512, 3.273, 8.593], [0.095, 1.511, 8.425], [9.614, 6.998, 10.877], [7.846, 8.062, 12.326], [1.216, 5.767, 11.293], [0.715, 4.967, 15.625], [6.562, 4.777, 6.069], [5.849, 0.93, 11.845], [8.518, 0.671, 12.638], [8.56, 10.173, 9.425], [9.449, 0.382, 8.328], [4.343, 6.039, 6.393], [8.344, 2.953, 5.59], [7.418, 1.323, 11.634], [5.2, 2.791, 10.148], [5.363, 7.331, 12.619], [0.892, 5.282, 7.264], [4.426, 1.811, 6.351], [4.299, 2.592, 7.774], [5.72, 2.302, 5.503], [7.406, 1.843, 25.132], [0.344, 2.994, 21.367], [2.153, 0.7, 25.551], [2.046, 0.343, 20.133], [3.905, 1.85, 25.132], [5.724, 9.449, 21.862], [9.151, 0.334, 20.181], [2.15, 5.953, 25.559], [0.403, 3.103, 23.553], [9.153, 8.393, 25.501], [7.471, 6.687, 19.891], [0.293, 9.432, 20.067], [3.99, 3.122, 21.444], [5.658, 0.699, 25.555], [3.833, 8.555, 16.52], [7.867, 2.001, 16.445], [3.065, 1.624, 18.895], [7.418, 3.015, 21.438], [9.124, 4.156, 21.869], [0.401, 5.628, 23.745], [3.901, 7.103, 25.129], [4.942, 10.267, 16.165], [9.154, 9.761, 24.023], [5.815, 5.907, 19.279], [7.438, 8.008, 21.316], [5.693, 4.15, 22.049], [0.304, 4.438, 17.719], [2.041, 7.177, 21.109], [9.151, 5.951, 25.562], [0.402, 1.846, 25.132], [5.654, 9.764, 24.026], [9.06, 3.558, 18.331], [5.653, 5.955, 25.559], [2.303, 1.842, 21.472], [2.016, 9.152, 18.369], [2.154, 4.391, 21.853], [7.406, 0.378, 23.734], [5.652, 3.142, 25.506], [9.154, 3.138, 25.515], [2.152, 9.767, 24.023], [2.15, 8.394, 25.495], [0.402, 8.354, 23.542], [7.404, 7.1, 25.131], [0.402, 0.381, 23.737], [9.153, 4.51, 24.04], [7.412, 3.101, 23.553], [5.649, 8.396, 25.501], [5.435, 1.752, 21.113], [3.904, 8.355, 23.543], [2.045, 4.814, 13.577], [2.315, 5.504, 19.981], [3.684, 6.88, 18.811], [0.348, 1.494, 19.9], [5.835, 0.179, 19.889], [0.724, 4.246, 19.743], [7.408, 8.35, 23.545], [3.902, 5.628, 23.746], [3.226, 0.905, 16.419], [3.906, 0.381, 23.739], [5.653, 4.516, 24.037], [2.155, 3.141, 25.507], [7.494, 9.499, 19.957], [7.49, 1.602, 19.601], [0.149, 2.542, 16.57], [0.401, 7.102, 25.129], [2.114, 9.591, 21.913], [3.936, 8.395, 21.447], [9.152, 0.695, 25.553], [9.148, 9.522, 21.914], [7.405, 5.627, 23.745], [2.15, 4.514, 24.036], [3.905, 3.103, 23.55], [8.607, 8.444, 16.98], [2.325, 3.794, 17.552], [8.816, 4.256, 13.868], [9.477, 1.25, 16.398], [5.431, 1.148, 14.772], [2.581, 7.747, 17.551], [3.539, 2.472, 17.298], [9.447, 5.59, 14.991], [4.071, 3.212, 15.523], [9.47, 7.087, 21.44], [7.216, 7.71, 16.333], [5.696, 10.48, 17.898], [4.054, 4.522, 19.925], [6.389, 8.984, 15.399], [7.776, 6.505, 14.989], [3.341, 5.896, 15.916], [9.077, 1.7, 21.634], [6.568, 4.815, 17.483], [5.246, 2.602, 17.848], [5.293, 7.025, 21.007], [0.351, 8.223, 21.504], [3.941, 9.826, 20.055], [2.047, 6.236, 14.85], [1.425, 7.608, 15.981], [9.265, 5.61, 16.809], [9.542, 0.309, 17.867], [1.325, 6.251, 18.234], [10.412, 6.723, 14.067], [7.241, 3.28, 18.131], [9.931, 0.434, 14.777], [6.813, 4.104, 19.825]]}, "structure_after_r2SCAN": {"cell_angstrom": [10.5, 10.5, 31.0], "elements": "O O O O O Si Si O Si Si Si Si O O O O O O Si O O O Si O Si Si O Si Si O O O O O O Si O O O O Si O O O O Si Si Si O O O Si Si Si O O O O O O O Si O O O Si O O Si Si O O Hf Hf O Hf Hf O Hf O O O O O Hf O O O O Hf O O Hf Hf Hf Hf Hf O Hf O O Hf Hf O O O O O O O O Hf O O Hf O Hf O O O O O Hf O O Hf O O O O O Hf O O O O Hf O Hf O O O Hf O O O O W O W W W O O W O O O O O O O O O Nb O W O O O O O Nb O O", "tags": "1110001010101101001111000100110001011100111010110101001111011100011100002121211222111211111221211111222121112222222222212111111221222111211212221111111111111111111111111111111", "positions_angstrom": [[7.683, 0.818, 10.114], [1.226, 7.961, 9.85], [10.245, 9.133, 12.859], [3.056, 2.138, 5.56], [9.836, 2.84, 7.853], [6.588, 8.017, 8.81], [9.373, 8.393, 11.687], [6.633, 6.939, 7.605], [2.783, 8.236, 9.578], [5.746, 5.693, 7.117], [7.486, 4.119, 12.913], [9.728, 3.36, 6.298], [9.491, 9.553, 10.576], [4.345, 2.806, 12.721], [7.892, 8.933, 8.655], [3.219, 1.147, 11.049], [4.562, 0.267, 6.727], [6.863, 2.815, 7.793], [6.815, 7.006, 11.795], [1.984, 3.31, 11.358], [7.664, 2.928, 11.834], [6.511, 7.253, 10.22], [1.737, 2.535, 6.394], [1.404, 1.349, 7.47], [3.181, 6.99, 6.973], [0.513, 6.533, 10.139], [0.522, 5.616, 8.802], [4.098, 9.515, 7.594], [10.078, 0.24, 13.086], [6.259, 7.548, 17.468], [2.936, 9.624, 8.746], [5.341, 8.984, 8.483], [10.031, 4.957, 6.424], [0.821, 1.069, 12.424], [1.696, 6.51, 6.572], [1.684, 1.736, 11.196], [3.61, 8.182, 10.955], [2.95, 7.332, 13.357], [3.284, 7.019, 8.608], [5.412, 4.876, 8.479], [4.642, 1.909, 11.395], [0.689, 1.59, 9.925], [7.297, 5.491, 12.084], [1.871, 3.975, 7.162], [6.338, 3.798, 13.983], [6.883, 3.196, 6.198], [2.35, 4.761, 11.912], [5.052, 2.798, 14.216], [3.531, 8.483, 6.471], [3.739, 5.546, 11.524], [0.426, 2.668, 5.438], [3.935, 7.074, 12.089], [5.512, 3.273, 8.593], [0.095, 1.511, 8.425], [9.641, 7.005, 10.865], [7.887, 8.122, 12.27], [1.215, 5.712, 11.298], [0.81, 5.078, 15.464], [6.562, 4.777, 6.069], [5.882, 0.937, 11.848], [8.577, 0.677, 12.615], [8.575, 10.161, 9.425], [9.449, 0.382, 8.328], [4.343, 6.039, 6.393], [8.344, 2.953, 5.59], [7.454, 1.322, 11.637], [5.244, 2.779, 10.129], [5.446, 7.271, 12.602], [0.892, 5.282, 7.264], [4.426, 1.811, 6.351], [4.299, 2.592, 7.774], [5.72, 2.302, 5.503], [7.57, 2.124, 24.9], [0.488, 3.252, 21.16], [2.317, 0.98, 25.32], [2.217, 0.636, 19.984], [4.07, 2.131, 24.9], [5.876, 9.726, 21.623], [9.308, 0.598, 19.964], [2.314, 6.234, 25.328], [0.567, 3.384, 23.321], [9.317, 8.674, 25.269], [7.651, 6.944, 19.673], [0.463, 9.7, 19.853], [4.152, 3.383, 21.209], [5.822, 0.98, 25.323], [3.93, 8.715, 16.237], [8.034, 2.231, 16.242], [3.349, 1.968, 18.886], [7.578, 3.304, 21.222], [9.272, 4.444, 21.639], [0.565, 5.909, 23.513], [4.065, 7.384, 24.898], [5.038, 10.425, 16.027], [9.318, 10.042, 23.791], [5.989, 6.173, 19.08], [7.593, 8.277, 21.096], [5.844, 4.431, 21.809], [0.421, 4.644, 17.571], [2.206, 7.444, 20.905], [9.315, 6.232, 25.33], [0.567, 2.127, 24.901], [5.819, 10.045, 23.795], [9.212, 3.738, 18.164], [5.817, 6.236, 25.327], [2.423, 2.106, 21.341], [2.141, 9.388, 18.102], [2.342, 4.67, 21.62], [7.57, 0.659, 23.502], [5.817, 3.422, 25.275], [9.318, 3.419, 25.283], [2.316, 10.048, 23.791], [2.314, 8.675, 25.264], [0.566, 8.635, 23.311], [7.568, 7.381, 24.9], [0.566, 0.662, 23.505], [9.317, 4.791, 23.808], [7.577, 3.382, 23.322], [5.814, 8.676, 25.27], [5.597, 2.013, 20.928], [4.068, 8.636, 23.311], [2.265, 4.813, 13.511], [2.476, 5.761, 19.781], [3.828, 7.171, 18.621], [0.526, 1.764, 19.684], [5.984, 0.44, 19.704], [0.86, 4.525, 19.571], [7.572, 8.631, 23.313], [4.066, 5.908, 23.514], [3.344, 1.088, 16.413], [4.071, 0.662, 23.507], [5.817, 4.796, 23.805], [2.319, 3.421, 25.275], [7.652, 9.766, 19.748], [7.625, 1.86, 19.386], [0.311, 2.708, 16.431], [0.566, 7.383, 24.897], [2.277, 9.857, 21.692], [4.092, 8.651, 21.219], [9.316, 0.975, 25.321], [9.318, 9.807, 21.688], [7.569, 5.908, 23.514], [2.314, 4.794, 23.804], [4.069, 3.384, 23.318], [8.776, 8.646, 16.774], [2.44, 3.992, 17.431], [8.876, 4.286, 13.828], [9.619, 1.436, 16.267], [5.486, 1.311, 14.65], [2.697, 7.951, 17.342], [3.686, 2.699, 17.182], [9.54, 5.712, 14.827], [4.099, 3.376, 15.38], [9.622, 7.371, 21.22], [7.374, 7.93, 16.138], [5.837, 10.68, 17.718], [4.221, 4.797, 19.694], [6.567, 9.228, 15.227], [7.94, 6.717, 14.785], [3.486, 6.02, 15.8], [9.237, 1.988, 21.401], [6.762, 5.068, 17.251], [5.424, 2.862, 17.628], [5.48, 7.307, 20.791], [0.511, 8.486, 21.28], [4.078, 10.072, 19.832], [2.178, 6.291, 14.732], [1.538, 7.716, 15.759], [9.406, 5.817, 16.645], [9.642, 0.508, 17.744], [1.471, 6.484, 18.038], [10.537, 6.725, 13.806], [7.381, 3.52, 17.92], [10.064, 0.513, 14.71], [6.956, 4.37, 19.599]]}, "run_times": ["melt and quench of 2 cells with the learned potential PET-MAD, 64 runs (175 atoms): 2,221 to 6,387 s each on 4 vCPUs (AMD EPYC, Intel Xeon).", "r²SCAN relaxation, 128 runs (175 atoms): 112 to 1,471 s each on 16 vCPUs (AMD EPYC, Intel Xeon).", "HSE06 single point, 4 runs (175 atoms): 628 to 1,194 s each on 16 vCPUs (AMD EPYC, Intel Xeon)."]}